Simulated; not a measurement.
{"formula": "BaPdZrTe3", "space_group": "P2_1/m", "property": "relaxed structure and formation energy", "method": {"name": "r²SCAN+rVV10", "program": "dft"}, "notes": ["A learned potential took the relaxation's first steps, and DFT finished it. No distortion of lower symmetry was looked for, except any that an order of spins or orbitals brings, so the crystal may be unstable against one.", "The values with spin–orbit coupling rest on a further run, with no atom moved. All the others leave it out.", "The hull is built from a list of measured and predicted phases of these elements, in the same method. Most of those were relaxed by a learned potential and then loosely by DFT, which in a few left the potential's cell as it was.", "In our tests the cohesive energies of 22 transition metals missed by 0.4 eV per atom on average, and a compound carries its elements' errors in proportion.", "A label such as Te1 counts that element's sites, in the structure's order.", "Our list of phases has no other structure of this formula, so none was compared."], "caution": "Some of these results are doubtful; see the notes after them.", "values": {"formation_energy_eV_per_atom": -1.286, "energy_above_hull_meV_per_atom": 9, "cohesive_energy_eV_per_atom": 4.65, "band_gap_eV": 0.0, "states_at_fermi_level_per_eV_per_atom": 0.12, "unenhanced_sommerfeld_coefficient_mJ_per_K2_per_mol_of_atoms": 0.27, "density_g_per_cm3": 6.79, "volume_Å3_per_atom": 29.26, "magnetic_order": "none", "formation_energy_with_spin_orbit_eV_per_atom": -1.278, "band_gap_with_spin_orbit_eV": 0.0, "states_at_fermi_level_with_spin_orbit_per_eV_per_atom": 0.12, "dimensions_of_bonding": 3, "is_polar": false, "nearest_neighbours_Å": {"Pd–Te": 2.67, "Zr–Te": 2.78, "Ba–Te": 3.43}, "neighbours": {"Ba": "8 Te (7 at 3.43 to 3.75 and 1 at 4.35 Å), 3 Pd (2 at 3.92 and 1 at 4.09 Å), 2 Ba at 4.22 Å and 2 Zr at 4.31 and 4.33 Å [1 more Te at 5.11 Å]", "Pd": "4 Te (1 at 2.67, 2 at 2.78 and 1 at 2.84 Å), 2 Zr at 3.11 Å and 2 Pd at 3.17 Å [PdTe₄ tetrahedron, angles 99 to 116°]", "Zr": "6 Te at 2.78 to 3.04 Å and 2 Pd at 3.11 Å [ZrTe₆ octahedron, angles 77 to 108°]", "Te1": "1 Pd at 2.67 Å, 2 Zr at 2.91 Å and 3 Ba (2 at 3.43 and 1 at 4.35 Å)", "Te2": "3 Pd (2 at 2.78 and 1 at 2.84 Å), 1 Zr at 2.78 Å and 3 Ba (2 at 3.43 and 1 at 3.75 Å)", "Te3": "3 Zr (2 at 2.99 and 1 at 3.04 Å) and 2 Ba at 3.46 Å"}, "lowest_mixture_of_other_formulas": [{"formula": "BaZrTe3", "space_group": "Pnma", "share_of_atoms": 0.694, "formation_energy_eV_per_atom": -1.481, "structure_is_from": "Alexandria"}, {"formula": "Pd3Te2", "space_group": "R32", "share_of_atoms": 0.139, "formation_energy_eV_per_atom": -0.389, "structure_is_from": "OQMD"}, {"formula": "ZrPd3", "space_group": "P6_3/mmc", "share_of_atoms": 0.111, "formation_energy_eV_per_atom": -0.854, "structure_is_from": "the Materials Project"}, {"formula": "BaTe", "space_group": "Fm-3m", "share_of_atoms": 0.056, "formation_energy_eV_per_atom": -2.114, "structure_is_from": "the Materials Project"}], "energy_above_that_mixture_meV_per_atom": 9}, "structure": {"cell": {"a": 8.319, "b": 4.221, "c": 10.61, "beta": 109.51}, "sites": [["Ba", "2e", 0.2398, 0.25, 0.2029], ["Pd", "2e", 0.415, 0.25, 0.886], ["Zr", "2e", 0.7886, 0.25, 0.3207], ["Te", "2e", 0.4288, 0.25, 0.6381], ["Te", "2e", 0.7629, 0.25, 0.0523], ["Te", "2e", 0.9413, 0.25, 0.6242]], "relaxed_in": "r²SCAN+rVV10", "before_relaxation": {"source": "a calculated one from the Alexandria database", "space_group": "P2_1/m", "cell": {"a": 8.398, "b": 4.252, "c": 10.73, "beta": 109.47}, "sites": [["Ba", "2e", 0.2414, 0.25, 0.2044], ["Pd", "2e", 0.414, 0.25, 0.8864], ["Zr", "2e", 0.7892, 0.25, 0.3202], ["Te", "2e", 0.427, 0.25, 0.6384], ["Te", "2e", 0.7617, 0.25, 0.0524], ["Te", "2e", 0.9413, 0.25, 0.6225]]}}, "notes_on_the_results": {"notes": ["The states at the Fermi level are averaged over about 0.1 eV. Its bands overlap so little that this average may be what gives it most of them, so they and the Sommerfeld coefficient are only rough.", "Through its 8 Te, Ba shares faces with 2 Ba and 1 Zr, edges with 4 Ba, 3 Pd and 3 Zr, and corners with 6 Pd and 6 Zr. Through its 4 Te, Pd shares edges with 3 Ba, 2 Pd and 2 Zr, and corners with 6 Ba, 2 Pd (Pd–Te–Pd 99°) and 1 Zr. Through its 6 Te, Zr shares a face with 1 Ba, edges with 3 Ba, 2 Pd and 4 Zr, and corners with 6 Ba and 1 Pd.", "The formation energy is relative to bcc Ba, fcc Pd (ferromagnetic in r²SCAN+rVV10, unlike the real metal; the moments lower that metal by about 10 meV per Pd atom), ω-Zr (lower in r²SCAN+rVV10 than its usual form) and trigonal Te.", "No lower state came from starting with parallel spins.", "It has no gap, as the valence and conduction bands overlap, by at least 0.17 eV.", "With spin–orbit coupling it has no gap, as the valence and conduction bands overlap by at least 0.14 eV. Without it there is none, as they overlap by at least 0.17 eV. The two overlaps come from different k-points, so a change in them needn't all be the coupling's.", "Its bands, in r²SCAN+rVV10, touch or overlap only slightly, and that functional can close a real gap."], "on_the_method": {"known_error": "On compounds with a large volume per atom in our tests, it missed measured formation enthalpies by 0.06 eV per atom and volumes by 1.7% on average. Its competing phases and elements may have used any of our builds. Put on one zero, their energies agreed within 0.13 meV per atom in nine of ten, but about one magnetic run in fifty ended in another state."}}, "run_times": {"relaxation_and_ground_state": ["The learned potential PET-MAD, first guess at the structure, which DFT may not use (12 atoms): 13 s on 4 vCPUs (AMD EPYC).", "r²SCAN+rVV10 single point (12 atoms, 30 k-points, spin-polarised): 23 s on 4 vCPUs (AMD EPYC).", "r²SCAN+rVV10 single point, 4 runs (12 atoms): from 8 s (100 k-points, light settings) to 16 s (100 k-points, spin-polarised, light settings) on 16 vCPUs (AMD EPYC), summing to 52 s.", "r²SCAN+rVV10 relaxation (12 atoms, 120 k-points, 8 steps): 20 s on 16 vCPUs (AMD EPYC).", "r²SCAN+rVV10 single point with band energies, 3 runs (12 atoms, 140 k-points): from 13 s (bands at 25 k-points) to 22 s (bands at 195 k-points) on 16 vCPUs (AMD EPYC), summing to 49 s.", "r²SCAN+rVV10 single point with density of states (12 atoms, 70 k-points, 560-point k-mesh for the density of states): 16 s on 16 vCPUs (AMD EPYC).", "r²SCAN+rVV10+SOC single point with density of states (12 atoms, 70 k-points, 560-point k-mesh for the density of states): 79 s on 16 vCPUs (AMD EPYC).", "r²SCAN+rVV10+SOC single point with band energies (12 atoms, 70 k-points, bands at 16 k-points): 23 s on 16 vCPUs (AMD EPYC).", "Together these used 66 vCPU-minutes."]}}